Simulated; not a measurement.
{"formula": "Li4CeSm3S8", "space_group": "R-3m", "property": "relaxed structure and formation energy", "method": {"name": "r²SCAN", "program": "our DFT code", "known_error": "On compounds of trivalent lanthanides with 4f in the core in our tests, it missed measured volumes by 1.5% and five formation enthalpies by 0.1 eV per atom on average. Its competing phases and elements may have used any of our builds. Put on one zero, their energies agreed within 0.13 meV per atom in nine of ten, but about one magnetic run in fifty ended in another state."}, "notes": ["A learned potential took the relaxation's first steps, and DFT finished it. No distortion of lower symmetry was looked for, except any that an order of spins or orbitals brings, so the crystal may be unstable against one.", "The hull is built from a list of measured and predicted phases of these elements, in the same method. Most of those were relaxed by a learned potential and then loosely by DFT, which in a few left the potential's cell as it was.", "A label such as Li1 counts that element's sites, in the structure's order.", "Our list of phases has no other structure of this formula, so none was compared.", "Sm is calculated as trivalent, with its 4f electrons held in the core, so their moment and levels are left out. Its PAW file is pslibrary's, regenerated with an added f projector that was set by agreement with VASP.", "Beside the open 4f shell of trivalent Ce, Eu or Yb, the gap in r²SCAN usually opens at the 4f levels, and was 4 to 8 times too narrow in our tests on five oxides.", "r²SCAN can choose the wrong magnetic order, or give one to a crystal that really has none.", "The moment on Ce is the spin alone, without the orbital moment, which opposes the spin and is usually larger."], "caution": "Some of these results are doubtful; see the notes after them.", "values": {"formation_energy_eV_per_atom": -2.068, "energy_above_hull_meV_per_atom": 11, "band_gap_eV": 0.46, "density_g_per_cm3": 4.18, "volume_Å3_per_atom": 21.74, "magnetic_order_without_the_4f_moments_of_Sm": "ferromagnetic", "kind_of_order_is_decided_in_this_method": false, "net_moment_without_the_4f_moments_of_Sm_μB_per_formula_unit": 1.0, "dimensions_of_bonding": 3, "is_polar": false, "nearest_neighbours_Å": {"Li–S": 2.75, "Sm–S": 2.8, "Ce–S": 2.83}, "neighbours": {"Li1": "6 S at 2.75 Å [LiS₆ octahedron]", "Li2": "6 S (2 at 2.78 and 4 at 2.79 Å) [LiS₆ octahedron, angles 86 to 94°]", "Ce": "6 S at 2.83 Å [CeS₆ octahedron]", "Sm": "6 S at 2.80 Å [SmS₆ octahedron]", "S1": "3 Li at 2.78 Å and 3 Sm at 2.80 Å", "S2": "3 Li (1 at 2.75 and 2 at 2.79 Å), 2 Sm at 2.80 Å and 1 Ce at 2.83 Å"}, "shortest_distances_of_other_pairs_Å": {"Li–Ce": 3.87, "Li–Sm": 3.87}, "lowest_mixture_of_other_formulas": [{"formula": "LiSmS2", "space_group": "R-3m", "share_of_atoms": 0.75, "formation_energy_eV_per_atom": -2.074, "structure_is_from": "the Materials Project"}, {"formula": "LiCeS2", "space_group": "Pnma", "share_of_atoms": 0.25, "formation_energy_eV_per_atom": -2.09, "structure_is_by_analogy": true}], "energy_above_that_mixture_meV_per_atom": 11}, "structure": {"cell": {"a": 8.048, "c": 18.606}, "sites": [["Li", "3a", 0, 0, 0], ["Li", "9e", 0.5, 0, 0], ["Ce", "3b", 0, 0, 0.5], ["Sm", "9d", 0.5, 0, 0.5], ["S", "6c", 0, 0, 0.2511], ["S", "18h", 0.1645, 0.8355, 0.0819]], "relaxed_in": "r²SCAN", "before_relaxation": {"source": "a calculated one from the Alexandria database", "space_group": "R-3m", "cell": {"a": 8.038, "c": 18.583}, "sites": [["Li", "3a", 0, 0, 0], ["Li", "9e", 0.5, 0, 0], ["Ce", "3b", 0, 0, 0.5], ["Sm", "9d", 0.5, 0, 0.5], ["S", "6c", 0, 0, 0.2516], ["S", "18h", 0.1658, 0.8342, 0.0816]]}}, "notes_on_the_results": {"notes": ["Another state ties with parallel spins, which are shown by convention.", "Through its 6 S, Li1 shares edges with 6 Li and 6 Sm, and corners with 6 Ce. Through its 6 S, Li2 shares edges with 6 Li, 2 Ce and 4 Sm, and corners with 6 Sm. Through its 6 S, Ce shares edges with 6 Li and 6 Sm, and corners with 6 Li. Through its 6 S, Sm shares edges with 6 Li, 2 Ce and 4 Sm, and corners with 6 Li.", "The formation energy is relative to bcc Li, fcc Ce, rhombohedral Sm (with weak antiferromagnetic 5d moments in r²SCAN; another order or stacking of that metal may lie slightly lower) and orthorhombic S₈.", "Formation energies here have false steps from one lanthanide to the next. The energy above the hull mostly cancels these steps. r²SCAN leaves the 4f electron of trivalent Ce at the Fermi level, which can make an insulator a metal. A partly filled 4f shell has several states in r²SCAN, and a calculation can end in one that is up to 0.1 eV per atom above the lowest. These calculations overstate the lanthanides' contraction. In our r²SCAN tests against measured cells, insulators' volumes were typically 2% too large with Pr or Nd and 1 to 2% too small with Dy to Tm, against 0.5% too large with Y, La or Lu. Sm's empty 4f level may really lie below the conduction band, and narrow the gap.", "The magnetic order is undecided, since the lowest states are too close to rank with confidence. The spins lie 7.7 Å or more apart and hardly couple, so they would be paramagnetic at all but the lowest temperatures.", "Whether the band gap is direct is left open, since the calculated cell is nearly 4 copies of a smaller one, whose bands it folds together."]}, "run_times": {"relaxation_and_ground_state": ["The learned potential PET-OMat, first guess at the structure, which DFT may not use (16 atoms): 6 s on 4 vCPUs (Intel Xeon).", "Our DFT code, r²SCAN single point, 3 runs (16 atoms): from 13 s (50 k-points, light settings) to 22 s (50 k-points, spin-polarised, light settings) on 4 vCPUs (Intel Xeon), summing to 50 s.", "Our DFT code, r²SCAN single point (32 atoms, 25 k-points, spin-polarised, light settings): 10 s on 16 vCPUs (Intel Xeon).", "Our DFT code, r²SCAN relaxation, 2 runs (spin-polarised): 11 s (16 atoms, 4×4×4 k-mesh, 6 steps) and 20 s (32 atoms, 64 k-points, 2 steps) on 16 vCPUs.", "Our DFT code, r²SCAN relaxation, 3 runs (16 atoms, spin-polarised, 2 steps): from 22 s (128 k-points) to 28 s (5×5×5 k-mesh) on 16 vCPUs (Intel Xeon), summing to 73 s.", "Our DFT code, r²SCAN single point, 4 runs (spin-polarised): from 17 s (32 atoms, 32 k-points, light settings) to 2.1 min (32 atoms, 64 k-points) on 16 vCPUs (Intel Xeon), summing to 3.5 min.", "Our DFT code, r²SCAN single point (16 atoms, 4×4×4 k-mesh, spin-polarised, light settings): 36 s on 4 vCPUs (Intel Xeon).", "Our DFT code, r²SCAN single point with band energies, 2 runs (16 atoms, 128 k-points, spin-polarised): 22 s (bands at 13 k-points) and 27 s (bands at 60 k-points) on 16 vCPUs (Intel Xeon).", "Together these used 1.8 vCPU-hours."]}}